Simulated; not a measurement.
{"formula": "H3PO4", "space_group": "P2_1/c", "property": "relaxed structure and ground state", "method": {"name": "revPBE+D3", "program": "dft", "in_general": "The crystal is relaxed with density functional theory in a plane-wave PAW code, using revPBE+D3, with spin. That is revPBE, a GGA functional, with the D3(BJ) correction for dispersion forces. DFT starts from a learned potential's guess (PET-MAD or PET-OMat) where that lies near the starting structure, and from the starting structure too where the guess goes far. A few collinear magnetic orders are tried wherever a moment survives, and the relaxation keeps the starting symmetry unless such an order lowers it. All this is at 0 K, for perfectly ordered crystals, without zero-point energy, spin–orbit coupling or a Hubbard U."}, "values": {"volume_Å3_per_atom": 10.09, "density_g_per_cm3": 2.02, "formation_energy_eV_per_atom": -1.449, "band_gap_eV": 6.18, "least_direct_gap_eV": 6.18, "magnetic_order": "none"}, "structure": {"cell": {"a": 5.785, "b": 4.807, "c": 11.672, "beta": 95.71}, "sites": [["H", "4e", 0.024, 0.1413, 0.3218], ["H", "4e", 0.2243, 0.0625, 0.9482], ["H", "4e", 0.3629, 0.0119, 0.6715], ["P", "4e", 0.2929, 0.6839, 0.8571], ["O", "4e", 0.1812, 0.1124, 0.3695], ["O", "4e", 0.2163, 0.6862, 0.2408], ["O", "4e", 0.2207, 0.6402, 0.462], ["O", "4e", 0.4379, 0.1489, 0.6199]], "relaxed_in": "revPBE+D3", "starting_structure": "a calculated one from the Materials Project", "before_relaxation": {"space_group": "P2_1/c", "cell": {"a": 5.748, "b": 4.732, "c": 11.495, "beta": 95.8}, "sites": [["H", "4e", 0.0158, 0.1349, 0.3232], ["H", "4e", 0.2243, 0.0757, 0.9522], ["H", "4e", 0.3652, 0.0075, 0.6711], ["P", "4e", 0.2914, 0.6886, 0.8609], ["O", "4e", 0.1715, 0.1027, 0.3732], ["O", "4e", 0.2171, 0.6781, 0.2443], ["O", "4e", 0.2274, 0.6299, 0.4655], ["O", "4e", 0.4427, 0.1413, 0.618]]}}, "notes_on_the_results": {"notes": ["Relaxed H₃PO₄: space group P2_1/c, 32 atoms in the primitive cell, 10.09 Å³ per atom, 2.02 g/cm³", "Neighbours: H1 and H3 have 1 O at 1.02 to 1.03 Å, and face 1 O at 1.52 to 1.55 Å (O–H···O 172 to 176°). H2 has 1 O at 0.99 Å, and faces 1 O at 1.82 Å (O–H···O 158°). P has 4 O (1 at 1.52, 1 at 1.56 and 2 at 1.58 Å). O1, O3 and O4 have 1 H at 0.99 to 1.03 Å and 1 P at 1.56 to 1.58 Å. O2 has 1 P at 1.52 Å.", "The strongest bonds, judged by their lengths, form separate H₃PO₄ groups, and the shortest contact between those is H–O at 1.52 Å. Between atoms other than H it is O–O at 2.55 Å.", "Formation energy: −1.449 eV per atom, from H₂ molecules, black P (space group Cmce; measured enthalpies usually start from red P or else from white P, which lies higher) and O₂ molecules.", "Magnetism: no moments survive from a start with parallel spins.", "Band gap (revPBE+D3): 6.18 eV, direct, at Γ."]}, "run_times": {"this_calculation": ["The learned potential PET-MAD, first guess at the structure, which DFT may not use (32 atoms): 15 s on 4 vCPUs (Intel Xeon).", "revPBE+D3 single point (32 atoms, 32 k-points, spin-polarised): 35 s on 4 vCPUs (Intel Xeon).", "revPBE+D3 relaxation, 2 runs (32 atoms): 7 s (32 k-points, 11 steps) and 7 s (120 k-points, 2 steps) on 16 vCPUs (AMD EPYC).", "revPBE+D3 single point with band energies (32 atoms, 32 k-points, bands at 88 k-points): 9 s on 16 vCPUs (AMD EPYC).", "revPBE+D3 single point with band energies (32 atoms, 32 k-points, bands at 5 k-points): 21 s on 4 vCPUs (Intel Xeon).", "s-dftd3, D3 dispersion energies at several volumes (32 atoms): 1 s on 4 vCPUs (Intel Xeon).", "Together these used 11 vCPU-minutes."]}}